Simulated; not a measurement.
{"formula": "Tl2PbMo2O8", "space_group": "R-3m", "property": "Seebeck coefficient against doping and temperature", "of": {"carriers": "electrons"}, "method": {"name": "Boltzmann equation at a constant relaxation time, on HSE06's bands with spin–orbit coupling, as our own script fitted them to its levels and r²SCAN's", "program": "The DFT code and BoltzTraP2 26.3.1", "known_error": "In our only tests with gaps over 1 eV in r²SCAN, on three oxides and TiCoSb, whose gaps reach 2.2 eV, it fell short of all 14 measured coefficients, typically by a third."}, "notes": ["BoltzTraP2 interpolated the bands from 166 k-points that symmetry leaves distinct, and misses further points near the edges by about 1 meV.", "Each mass is that of one parabolic band with as many electrons and the same conductivity or Seebeck coefficient.", "While one sign of carrier conducts, the coefficient depends on how the relaxation time changes with energy, and not on its length. The second set of values has scattering in proportion to the density of states, which in doped crystals missed measurements by more, nearly always falling short, and sometimes had the wrong sign.", "The highest power factor is sought among the dopings of 10¹⁷ to 10²¹ per cm³ that give the coefficient the carriers' own sign, and leave the Fermi level within 0.5 eV of the gap.", "Doping only moves the Fermi level in the static crystal's bands, which is crude at 10²¹ per cm³. Phonon drag and polarons are left out, and whether the crystal can be so doped or so heated isn't calculated.", "The remaining notes are on the crystal's structure and ground state.", "In a wide-gap oxide of Ti, V, Nb, Ta, Mo or W, the gap in r²SCAN is typically 0 to 15% below the measured edge of absorption, by our tests.", "With spin–orbit coupling a gap in r²SCAN is usually too narrow, so it needn't be nearer the real one than the gap without."], "caution": "Some of these results are doubtful; see the notes after them.", "values": {"net_doping_per_cm3": [1e+18, 1e+19, 1e+20, 1e+21], "seebeck_coefficient_microvolt_per_K": {"300 K": [-611, -413, -216, -47], "600 K": [-673, -475, -277, -90], "900 K": [-710, -511, -313, -121]}, "seebeck_coefficient_with_scattering_by_density_of_states_microvolt_per_K": {"300 K": [-589, -392, -201, -33], "600 K": [-653, -454, -256, -58], "900 K": [-682, -484, -285, -83]}, "seebeck_coefficient_by_axis_microvolt_per_K": {"a": {"300 K": [-611, -413, -216, -46], "600 K": [-672, -473, -275, -85], "900 K": [-705, -507, -308, -113]}, "c": {"300 K": [-543, -346, -160, -184], "600 K": [-854, -658, -478, -327], "900 K": [-919, -721, -522, -298]}}, "conductivity_over_relaxation_time_1e18_per_ohm_m_s": {"300 K": [0.016, 0.16, 1.6, 14], "600 K": [0.014, 0.14, 1.4, 12], "900 K": [0.012, 0.12, 1.2, 10]}, "conductivity_over_relaxation_time_by_axis_1e18_per_ohm_m_s": {"a": {"300 K": [0.024, 0.24, 2.3, 20], "600 K": [0.021, 0.21, 2.1, 18], "900 K": [0.018, 0.18, 1.8, 15]}, "c": {"300 K": [0.0003, 0.0029, 0.023, 0.2], "600 K": [0.00034, 0.0034, 0.035, 0.74], "900 K": [0.0008, 0.0081, 0.084, 1.4]}}, "fermi_level_above_the_conduction_band_bottom_eV": {"300 K": [-0.12, -0.06, 0.0, 0.15], "600 K": [-0.3, -0.18, -0.05, 0.13], "900 K": [-0.49, -0.31, -0.12, 0.1]}, "conductivity_mass_in_electron_masses": {"300 K": [1.8, 1.8, 1.8, 2.1], "600 K": [2.0, 2.0, 2.0, 2.3], "900 K": [2.3, 2.3, 2.3, 2.7]}, "seebeck_mass_in_electron_masses": {"300 K": [2.5, 2.5, 2.4, 1.6], "600 K": [2.0, 2.0, 2.0, 1.6], "900 K": [1.8, 1.8, 1.8, 1.5]}, "highest_power_factor_over_relaxation_time_1e10_W_per_m_K2_s": {"300 K": 7.8, "600 K": 14, "900 K": 18}, "doping_at_that_power_factor_per_cm3": {"300 K": 2e+20, "600 K": 3e+20, "900 K": 5e+20}, "seebeck_coefficient_at_that_power_factor_microvolt_per_K": {"300 K": -168, "600 K": -176, "900 K": -183}, "gap_of_these_bands_eV": 3.91}, "structure": {"cell": {"a": 6.05, "c": 21.601}, "sites": [["Tl", "6c", 0, 0, 0.1922], ["Pb", "3a", 0, 0, 0], ["Mo", "6c", 0, 0, 0.3948], ["O", "6c", 0, 0, 0.314], ["O", "18h", 0.1612, 0.8388, 0.5794]], "relaxed_in": "r²SCAN", "starting_structure": "a calculated one from the Materials Cloud three-dimensional crystals database, as copied in the data set Massive Atomic Diversity"}, "ground_state": {"method": "r²SCAN", "program": "dft", "energy_above_hull_meV_per_atom": 25, "magnetic_order": "none"}, "notes_on_the_results": {"notes": ["The bands are r²SCAN's, corrected by a fit to HSE06's own levels at 35 k-points. Near the edges the fit misses a point that is left out of it by about 7 meV, on average.", "The bands have a gap of 3.91 eV, against a gap of 3.19 eV in r²SCAN with spin–orbit coupling.", "Within 0.3 eV of their bottom, the conduction bands have minima at the zone-boundary point k = (0, 0, 1.5) (one valley) and at a point near k = (0.4, 0.18, 0.47) (6 valleys, 0.29 eV higher). Here k is in the reciprocal axes of the conventional cell. Near the valence band's top the fit misses one of HSE06's own levels by 28 meV. Valleys with a barrier of under 15 meV between them count as one.", "The values without an axis are for grains of all orientations side by side. It can conduct under 5% as well along c as it does at best, so the coefficient there is of little use."]}, "run_times": {"this_property": ["r²SCAN+SOC single point with band energies, 6 runs (13 atoms, 50 k-points): from 6 s (bands at 5 k-points) to 24 s (bands at 71 k-points) on 16 vCPUs, summing to 90 s.", "Gaussian-process model of a hybrid's correction to the bands, 3 runs: 1 to 2 s each on 4 vCPUs (Intel Xeon), summing to 4 s.", "HSE06+SOC single point with band energies, 2 runs (13 atoms, 25 k-points, light settings): 1.9 min (bands at 18 k-points) and 2.0 min (bands at 12 k-points) on 16 vCPUs (AMD EPYC).", "BoltzTraP2, band interpolation and Boltzmann transport (13 atoms, 9 bands, 166 irreducible k-points): 6 s on 4 vCPUs (Intel Xeon).", "BoltzTraP2, band interpolation and search for valleys (13 atoms, 9 bands, 166 irreducible k-points): 3 s on 4 vCPUs (Intel Xeon).", "Together these used 87 vCPU-minutes."]}}